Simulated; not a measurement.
{"formula": "CsSb(PO4)2", "space_group": "P-3", "property": "electric field gradients and quadrupole couplings", "method": {"name": "r²SCAN", "program": "dft", "known_error": "In our tests on 74 crystals, 83 quadrupole couplings of various elements lay typically 10% from the measured ones, and within 25% four times in five, though small ones can be far off."}, "notes": ["The gradients are for atoms at rest. Vzz is the tensor's principal value of largest size. A coupling is the size of eQVzz/h, for the isotope's tabulated quadrupole moment Q (Stone, IAEA, INDC(NDS)-0833, 2021). A site's number counts its element's sites in the structure's order.", "Spin–orbit coupling is left out, which can move the gradients at and beside Sb. In our tests it moved some heavy elements' by next to nothing, and Bi's in Bi₂Se₃ by over half.", "The remaining notes are on the crystal's structure and ground state.", "The gap in r²SCAN is typically 20 to 30% too narrow, by our tests."], "structure": {"cell": {"a": 4.851, "c": 9.269}, "sites": [["Cs", "1a", 0, 0, 0], ["Sb", "1b", 0, 0, 0.5], ["P", "2d", "1/3", "2/3", 0.3123], ["O", "2d", "1/3", "2/3", 0.1528], ["O", "6g", 0.0551, 0.3498, 0.3745]], "relaxed_in": "r²SCAN", "starting_structure": "a measured one from the Crystallography Open Database"}, "values": {"sites": {"Cs": {"Vzz_1e21_V_per_m2": 6.69, "asymmetry": 0.0, "isotope": "133Cs", "quadrupole_coupling_size_MHz": 0.555, "highest_NQR_line_MHz": 0.119}, "Sb": {"Vzz_1e21_V_per_m2": -0.28, "asymmetry": 0.0, "Vzz_axis": "along c", "isotope": "121Sb", "quadrupole_coupling_size_MHz": 3.65, "highest_NQR_line_MHz": 1.1}, "P": {"Vzz_1e21_V_per_m2": -5.59, "asymmetry": 0.0}, "O1": {"Vzz_1e21_V_per_m2": 7.54, "asymmetry": 0.0, "isotope": "17O", "quadrupole_coupling_size_MHz": 4.67, "highest_NQR_line_MHz": 1.4}, "O2": {"Vzz_1e21_V_per_m2": 13.1, "asymmetry": 0.39, "isotope": "17O", "quadrupole_coupling_size_MHz": 8.14, "highest_NQR_line_MHz": 2.37}}}, "ground_state": {"method": "r²SCAN", "program": "dft", "energy_above_hull_meV_per_atom": 0, "magnetic_order": "none"}, "notes_on_the_results": {"notes": ["By Löwdin's projections, Sb's p orbital along the axis of Vzz holds 0.56 electrons, and the two across it 0.55 each on average. These counts move charge from anions to cations, so they compare only between sites with like neighbours, and to about 0.03 electron. In our tests an imbalance of under 0.2 electron followed the gradient poorly."]}, "run_times": {"this_property": ["r²SCAN single point with electric field gradients (12 atoms, 243 k-points): 10 s on 4 vCPUs (AMD EPYC).", "r²SCAN single point (12 atoms, 243 k-points): 14 s on 4 vCPUs (AMD EPYC).", "Together these used 96 vCPU-seconds."]}}